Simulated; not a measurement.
{"formula": "SrLaAuSe3", "space_group": "Cmcm", "property": "electronic permittivity and Born charges", "method": {"name": "HSE06 perturbation theory, with the ions held, on the structure from r²SCAN+rVV10", "program": "dft", "known_error": "In our tests of HSE06 on 19 crystals without moments, the electronic permittivity was typically 2% from the measured one, and at worst 35% too low."}, "notes": ["The indices and the reflectance, at normal incidence, hold well below the gap and above the vibrations, and the polarisability is by Clausius and Mossotti's relation. A single permittivity is a mean over directions, and the single index and the reflectance follow from the mean electronic permittivity. The principal indices are listed lowest first, and the birefringence is their spread.", "Tensors have x along a and y in the plane of a and b, and a Born tensor is that of the atom at its site's listed position, with a row for each direction of the field. An element's sites are numbered in the structure's order.", "The structure's stability wasn't tested in HSE06.", "The values leave out spin–orbit coupling.", "The remaining notes are on the crystal's structure and ground state.", "The gap in r²SCAN+rVV10 is typically 20 to 30% too narrow, by our tests."], "caution": "Some of these results are doubtful; see the notes after them.", "structure": {"cell": {"a": 4.232, "b": 13.794, "c": 11.022}, "sites": [["Sr", "4c", 0, 0.2445, 0.25], ["La", "4a", 0, 0, 0], ["Au", "4c", 0, 0.5301, 0.25], ["Se", "4c", 0, 0.9097, 0.25], ["Se", "8f", 0, 0.3521, 0.5657]], "relaxed_in": "r²SCAN+rVV10", "starting_structure": "a calculated one from the Alexandria database"}, "values": {"electronic_permittivity": 6.93, "refractive_index": 2.63, "principal_refractive_indices": [2.553, 2.66, 2.682], "birefringence": 0.129, "reflectance_below_the_gap": 0.202, "electronic_polarisability_Å3_per_formula_unit": 25.5, "electronic_permittivity_tensor": [[7.19, 0, 0], [0, 6.52, 0], [0, 0, 7.08]], "born_charges_e": [{"site": "Sr", "mean": 2.9, "tensor": [[2.8, 0, 0], [0, 3.37, 0], [0, 0, 2.53]]}, {"site": "La", "mean": 3.81, "tensor": [[4.31, 0, 0], [0, 2.51, 0.52], [0, 0.55, 4.61]]}, {"site": "Au", "mean": 0.67, "tensor": [[0.84, 0, 0], [0, 0.8, 0], [0, 0, 0.37]]}, {"site": "Se1", "mean": -2.62, "tensor": [[-2.7, 0, 0], [0, -2.26, 0], [0, 0, -2.92]]}, {"site": "Se2", "mean": -2.38, "tensor": [[-2.62, 0, 0], [0, -2.21, 0.27], [0, 0.35, -2.3]]}]}, "ground_state": {"method": "r²SCAN+rVV10", "program": "dft", "energy_above_hull_meV_per_atom": 69, "magnetic_order": "none"}, "notes_on_the_results": {"notes": ["Those differ slightly, which adds to the error of any difference between the runs, and can by itself fail a check.", "The field's first k-mesh was too coarse, so HSE06's response is from a finer one."]}, "run_times": {"this_property": ["HSE06 single point (12 atoms, 20 k-points): 15 s on 16 vCPUs (AMD EPYC).", "HSE06 DFPT permittivity and Born charges with their ground state (12 atoms, 20 k-points): 10 min on 32 vCPUs (AMD EPYC).", "r²SCAN DFPT permittivity and Born charges with their ground state (12 atoms, 20 k-points): 72 s on 16 vCPUs (AMD EPYC).", "r²SCAN DFPT permittivity and Born charges with their ground state (12 atoms, 81 k-points, further k-points of its own for the field's response): 43 s on 16 vCPUs (AMD EPYC).", "HSE06 DFPT permittivity and Born charges with their ground state (12 atoms, 81 k-points, further k-points of its own for the field's response): 6.4 min on 32 vCPUs (Intel Xeon).", "Together these used 9.5 vCPU-hours."]}}